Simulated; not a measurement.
{"formula": "NaLi3Rh2O6", "space_group": "C2/m", "property": "relaxed structure and formation energy", "method": {"name": "r²SCAN", "program": "dft", "known_error": "On oxides and halides in our tests, it missed measured formation enthalpies by 0.07 eV per atom and volumes by 1% on average. Its competing phases and elements may have used any of our builds. Put on one zero, their energies agreed within 0.13 meV per atom in nine of ten, but about one magnetic run in fifty ended in another state."}, "notes": ["A learned potential took the relaxation's first steps, and DFT finished it. No distortion of lower symmetry was looked for, except any that an order of spins or orbitals brings, so the crystal may be unstable against one.", "The hull is built from a list of measured and predicted phases of these elements, in the same method. Most of those were relaxed by a learned potential and then loosely by DFT, which in a few left the potential's cell as it was.", "In our tests the cohesive energies of 22 transition metals missed by 0.4 eV per atom on average, and a compound carries its elements' errors in proportion.", "A label such as Li1 counts that element's sites, in the structure's order.", "The formation energy is relative to bcc Na, bcc Li, fcc Rh and O₂ molecules.", "Our list of phases has no other structure of this formula, so none was compared.", "Without a U, r²SCAN can turn an insulating oxide or halide with moments into a metal.", "The calculation leaves out spin–orbit coupling, which is strong on Rh, and can change or remove the moments, and with them the order and any gap.", "r²SCAN can give a metal moments that are too large, or that the real one lacks, and can choose the wrong order."], "caution": "Some of these results are doubtful; see the notes after them.", "values": {"formation_energy_eV_per_atom": -1.528, "energy_above_hull_meV_per_atom": 16, "cohesive_energy_eV_per_atom": 4.34, "band_gap_eV": 0.0, "states_at_fermi_level_per_eV_per_atom": 0.3, "unenhanced_sommerfeld_coefficient_mJ_per_K2_per_mol_of_atoms": 0.7, "density_g_per_cm3": 5.03, "volume_Å3_per_atom": 9.51, "magnetic_order": "ferromagnetic", "kind_of_order_is_decided_in_this_method": false, "net_moment_μB_per_formula_unit": 2.0, "dimensions_of_bonding": 3, "is_polar": false, "nearest_neighbours_Å": {"Rh–O": 1.95, "Li–O": 2.04, "Na–O": 2.25}, "neighbours": {"Na": "6 O (4 at 2.25 and 2 at 2.27 Å) [NaO₆ octahedron, angles 85 to 95°]", "Li1": "6 O (2 at 2.04 and 4 at 2.17 Å) [LiO₆ octahedron, angles 82 to 98°]", "Li2": "6 O (2 at 2.10, 2 at 2.13 and 2 at 2.29 Å) [LiO₆ octahedron, angles 81 to 98°]", "Rh": "6 O (2 at 1.95, 2 at 2.03 and 2 at 2.04 Å) [RhO₆ octahedron, angles 83 to 97°]", "O1": "3 Li (1 at 2.04 and 2 at 2.13 Å), 2 Rh at 2.04 Å and 1 Na at 2.27 Å", "O2": "2 Rh at 1.95 and 2.03 Å, 3 Li (1 at 2.10, 1 at 2.17 and 1 at 2.29 Å) and 1 Na at 2.25 Å"}, "shortest_distances_of_other_pairs_Å": {"Li–Li": 2.83, "Na–Li": 2.96, "Li–Rh": 2.97, "Rh–Rh": 2.99, "Na–Rh": 3.02}, "lowest_mixture_of_other_formulas": [{"formula": "Li2RhO3", "space_group": "C2/m", "share_of_atoms": 0.5, "formation_energy_eV_per_atom": -1.586, "structure_is_from": "the Materials Project"}, {"formula": "Na4LiRh3O8", "space_group": "R-3m", "share_of_atoms": 0.333, "formation_energy_eV_per_atom": -1.446, "structure_is_from": "Alexandria"}, {"formula": "Li3RhO4", "space_group": "C2/m", "share_of_atoms": 0.167, "formation_energy_eV_per_atom": -1.613, "structure_is_from": "OQMD"}], "energy_above_that_mixture_meV_per_atom": 16}, "structure": {"cell": {"a": 5.209, "b": 8.927, "c": 5.25, "beta": 110.79}, "sites": [["Na", "2a", 0, 0, 0], ["Li", "2d", 0, 0.5, 0.5], ["Li", "4g", 0, 0.3415, 0], ["Rh", "4h", 0, 0.1677, 0.5], ["O", "4i", 0.2468, 0, 0.7198], ["O", "8j", 0.2462, 0.1827, 0.2755]], "relaxed_in": "r²SCAN", "before_relaxation": {"source": "a calculated one, made by putting other elements into a structure from the Materials Project or the Crystallography Open Database and relaxing it with the learned potential PET-OMat", "space_group": "C2/m", "cell": {"a": 5.228, "b": 9.053, "c": 5.295, "beta": 110.53}, "sites": [["Na", "2a", 0, 0, 0], ["Li", "2d", 0, 0.5, 0.5], ["Li", "4g", 0, 0.3372, 0], ["Rh", "4h", 0, 0.1658, 0.5], ["O", "4i", 0.2423, 0, 0.7192], ["O", "8j", 0.2455, 0.182, 0.2759]]}}, "notes_on_the_results": {"notes": ["The states at the Fermi level are averaged over about 0.1 eV. Its bands overlap so little that this average may be what gives it most of them, so they and the Sommerfeld coefficient are only rough.", "Through its 6 O, Na shares edges with 8 Li and 4 Rh, and corners with 2 Li and 4 Rh. Through its 6 O, Li1 shares edges with 2 Na, 4 Li and 6 Rh, and corners with 2 Na and 4 Li (Li–O–Li 171°). Through its 6 O, Li2 shares edges with 3 Na, 5 Li and 4 Rh, and corners with 2 Li (Li–O–Li 171°) and 4 Rh. Through its 6 O, Rh shares edges with 2 Na, 7 Li and 3 Rh, and corners with 2 Na and 4 Li.", "The magnetic order is undecided, since the lowest states are too close to rank with confidence.", "It has no gap, as the valence and conduction bands overlap, by at least 0.16 eV."]}, "run_times": {"relaxation_and_ground_state": ["The learned potential PET-MAD, first guess at the structure, which DFT may not use (12 atoms): 9 s on 4 vCPUs (AMD EPYC).", "r²SCAN single point, 6 runs (12 atoms): from 8 s (180 k-points, light settings) to 32 s (180 k-points, spin-polarised, light settings) on 4 vCPUs (Intel Xeon), summing to 1.8 min.", "r²SCAN single point, 17 runs (spin-polarised): from 7 s (24 atoms, 90 k-points, light settings) to 2.9 min (48 atoms, 288 k-points) on 16 vCPUs, summing to 8.3 min.", "r²SCAN relaxation, 4 runs (spin-polarised): from 18 s (24 atoms, 196 k-points, 5 steps) to 2.0 min (48 atoms, 96 k-points, 6 steps) on 16 vCPUs, summing to 4.2 min.", "r²SCAN single point with band energies, 5 runs (12 atoms, 1,152 k-points, spin-polarised): from 19 s (bands at 17 k-points) to 63 s (bands at 583 k-points) on 16 vCPUs, summing to 3.5 min.", "Together these used 4.4 vCPU-hours."]}}